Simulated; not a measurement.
{"formula": "LaYIn2", "space_group": "Pmmm", "property": "plasma frequency and Fermi velocity", "method": {"name": "r²SCAN", "program": "The DFT code and BoltzTraP2 26.3.1", "known_error": "In our tests on 28 metals, its plasma frequencies missed the measured ones by 13% in the median and were mostly too high, most of all in the magnets Fe and FeSn, at 1.7 and 2.6 times the measured."}, "notes": ["BoltzTraP2 interpolated the bands from 2717 irreducible k-points. The sums over the Fermi surface are at 300 K, without spin–orbit coupling. The plasma frequency is Drude's, unscreened. All electrons are taken to have one mean free path λ, which isn't calculated. Correlations that make electrons heavier are left out.", "These are the figures of the magnetic order that is given, and can change much with that order."], "caution": "The crystal's structure or ground state is in some doubt; see the notes after the results.", "structure": {"cell": {"a": 3.542, "b": 4.417, "c": 7.306}, "sites": [["La", "1a", 0, 0, 0], ["Y", "1c", 0, 0, 0.5], ["In", "2t", 0.5, 0.5, 0.2766]], "relaxed_in": "r²SCAN", "starting_structure": "a calculated one from the Alexandria database"}, "values": {"plasma_frequency_eV": 3.51, "rms_fermi_velocity_1e5_m_per_s": 5.06, "resistivity_times_mean_free_path_1e-16_ohm_m2": 23.5, "lowest_plasma_frequency_eV": 2.79, "highest_plasma_frequency_eV": 4.06, "resistivity_times_mean_free_path_along_best_axis_1e-16_ohm_m2": 18.3, "resistivity_times_mean_free_path_along_worst_axis_1e-16_ohm_m2": 37.7}, "ground_state": {"method": "r²SCAN", "program": "dft", "energy_above_hull_meV_per_atom": 11, "magnetic_order": "antiferromagnetic", "kind_of_order_is_decided_in_this_method": false}, "notes_on_the_results": {"notes": ["The plasma frequency is 4.06 eV along a, 3.57 along c and 2.79 along b, with a root mean square of 3.51. On their own k-mesh, these sums have 0.53 states per eV and atom at the Fermi level.", "The resistivity times λ is 18.3 × 10⁻¹⁶ Ω m² along a, 21.5 along c and 37.7 along b, with a harmonic mean of 23.5.", "The remaining notes are on the crystal's structure and ground state.", "The magnetic order is undecided, since the lowest states are too close to rank with confidence. DFT often gives a metal weak moments that the real one lacks, so this one's may not be real."]}, "run_times": {"this_property": ["r²SCAN single point with band energies, 11 runs (8 atoms, 980 k-points, spin-polarised): from 31 s (bands at 168 k-points) to 77 s (bands at 1,078 k-points) on 16 vCPUs (AMD EPYC), summing to 8.7 min.", "BoltzTraP2, band interpolation and Boltzmann transport, 5 runs (8 atoms): from 7 s (12 bands, 69 irreducible k-points) to 58 s (14 bands, 2,717 irreducible k-points) on 4 vCPUs (AMD EPYC), summing to 1.7 min.", "Together these used 2.4 vCPU-hours."]}}